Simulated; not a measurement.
{"formula": "ScHfP2", "space_group": "I4_1/amd", "property": "optical response and colour of a metal", "method": {"name": "r²SCAN", "program": "dft", "known_error": "In our tests on 21 metals, its reflectance near 633 nm missed the measured one by 4 percentage points in the median, but by 19 to 28 in copper, TiN and AuAl₂, and in an earlier test by 38 in VN."}, "notes": ["The spectrum is that of independent particles, without local fields or spin–orbit coupling. The free electrons' damping isn't calculated, but taken as 0.1 eV. The transitions between bands are smeared by 0.1 eV, and their lifetimes, which would smooth peaks and dips, are left out.", "A reflectance is a flat surface's at normal incidence, and the colour is that of its mirror reflection in daylight. They and ε are means over polarisations. The film is free-standing and has that mean ε, and the sunlight is AM1.5G. The sphere is far smaller than the wavelength, and a value for a range is a mean over photon energy. The dip is the lowest clear local minimum from 390 to 750 nm, and its place is only rough.", "The lowest plasmon is taken as the first energy at which ε₁ rises through zero with an ε₂ under 2, or under 5 if that zero is sharp. The strongest peak of energy loss can lie far higher. Over 8 eV ε₁ often grazes zero, so the plasmon can be many eV wide, and another zero could have counted. Its energy hasn't been tested against measurement."], "structure": {"origin_choice": 2, "cell": {"a": 5.253, "c": 10.549}, "sites": [["Sc", "4a", 0, 0.75, 0.125], ["Hf", "4b", 0, 0.25, 0.375], ["P", "8e", 0, 0.25, 0.1256]], "relaxed_in": "r²SCAN", "starting_structure": "a calculated one from the Alexandria database"}, "values": {"unscreened_plasma_energy_of_free_electrons_eV": 5.32, "least_unscreened_plasma_energy_over_polarisations_eV": 4.74, "polarisation_of_plasmon_and_onset": "across c", "lowest_plasmon_eV": 18.85, "interband_onset_eV": null, "reflectance_percent": {"450 nm": 37, "550 nm": 34, "633 nm": 30, "650 nm": 30}, "permittivity_at_633_nm": {"ε1": 4.7, "ε2": 7.3}, "dip_in_reflectance": {"wavelength_nm": 660, "reflectance_percent": 30}, "interband_ε2": {"0.5 eV": 25, "0.75 eV": 9.2, "1 eV": 6.6, "1.25 eV": 6.1, "1.5 eV": 6.2, "2 eV": 7.1, "3 eV": 11, "5 eV": 9.9}, "colour_CIELAB": {"L*": 64, "a*": -2, "b*": -4, "C*": 5}, "sunlight_absorbed_by_an_opaque_piece_percent": 51, "daylight_through_a_10_nm_film_percent": 44, "width_of_hyperbolic_range_eV": 0.0, "absorption_of_a_small_sphere_in_water_um2_per_um3": {"400 to 700 nm": 14, "700 to 1350 nm": 14}, "mean_interband_ε2_from_800_to_2500_nm": 8.7}, "ground_state": {"method": "r²SCAN", "program": "dft", "energy_above_hull_meV_per_atom": 10, "magnetic_order": "none"}, "notes_on_the_results": {"notes": ["The free electrons' plasma energy is 5.32 eV (5.6 across c and 4.7 along c). The plasmon is given for light polarised across c, where the crystal conducts best. That polarisation's ε₁ first rises through zero at 1.56 eV, but with an ε₂ of 6.7 that is too damped to count as a plasmon. The lowest zero that is sharp, or has little loss, is the plasmon at 18.85 eV.", "Up to 8 eV, the mean ε₂ of the transitions between bands has a local peak of 12 at 3.8 eV. For light polarised across c, the ε₂ of the transitions between bands is already over 1 at 0.3 eV, the lowest energy that is looked at, so no onset is given. A clear window, in which it stays under 1 just above the plasmon, is looked for only where the plasmon lies under 5 eV.", "Between 0.5 and 5 eV, a small sphere of it in water absorbs with its most prominent peak at 1.43 eV, where its cross-section for each volume is 21 μm² per μm³ and ε is −2.4 + 6.8i for the polarisation that absorbs most. By 5 eV that cross-section has risen further, to 44. The sphere's plasmon needs ε₁ near −3.5 and a small ε₂.", "From 5.68 eV to 5.74 eV, ε₁ is negative for one polarisation and positive for another. But to count as hyperbolic it has to be larger in size than ε₂ in both, and no such range is 0.05 eV wide. Within that stretch it comes nearest at 5.70 eV, where ε is 0.18 + 10i across c and −0.22 + 11i along c."]}, "run_times": {"this_property": ["r²SCAN single point with independent-particle optics (8 atoms, 400 k-points, 200-point k-mesh for the optics, 113 bands, k·p interpolation between the k-points): 47 s on 4 vCPUs (AMD EPYC)."]}}